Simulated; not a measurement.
{"formula": "Ba2NdSbO6", "space_group": "R-3", "property": "point defect", "of": {"defect": "Mg on Nd's site"}, "method": {"name": "r²SCAN supercell at one k-point, searched from several starting structures in PBEsol, relaxed in VASP, given its energies by single points in our DFT code, corrected for its size, and set against HSE06's band edges", "program": "VASP 6.6.1 for the supercells' structures, with our DFT code for their energies, our DFT code for the band edges and the permittivity, and pydefect 0.10.1 for the correction", "known_error": "Twenty-four acceptors' levels were 0.26 eV from measured ones on average, and mostly too deep, and localised holes were up to 0.8 eV too deep; formation energies were 0.5 eV off for Schottky and Frenkel pairs, nearly all in halides, and a like calculation of neutral oxygen vacancies was 0.8 eV off. All those tests but the oxygen vacancies' had VASP's energies for the supercells, and not our DFT code's. The cells weren't relaxed again in our DFT code, which would usually change the energies only slightly. A capture's relaxation and emission peak are more sensitive to that."}, "notes": ["Charges from +3 to −1 were calculated, in a supercell of 60 atoms whose images lie 10.5 Å apart. There, at one mean-value k-point, away from Γ, VASP relaxed 17 defect structures with PBEsol, and then, with r²SCAN, the best at each charge that the defect held. A relaxation stops, often at its first step in the second functional, once it is predicted to gain under 4 meV more in the first or 8 meV in the second, and that gain is counted. One that runs out of steps may have up to 50 meV left. The size correction (after Kumagai and Oba) uses a static permittivity of 21 to 26 by axis.", "This Mg has no valence electron left to give once the defect's charge is −1, so at +1 the further holes are on the host's atoms. Only the nearest neighbours are listed, so longer bonds may be left out. HSE06 often makes so wide a gap too narrow, by a few tenths of an eV or, in the widest, by over 2 eV, so levels may lie further from one edge or both than is given, and one just inside the true gap may be missed. The edges' error also passes into the formation energies of charged states, and of those with a shallow or localised carrier.", "The remaining notes are on the crystal's structure and ground state.", "Nd is calculated as trivalent, with its 4f electrons held in the core, so their moment and levels are left out. Its PAW file is pslibrary's, regenerated with an added f projector that was set by agreement with VASP.", "The gap in r²SCAN is usually too narrow, but the 4f levels that are left out, above all Pr's and Tb's, can really lie inside a wide gap, and make the real one narrower still.", "The ground state's values with spin–orbit coupling are our DFT code's without it, plus the changes that VASP finds in r²SCAN, since our DFT code can't add it with our PAW files that hold 4f electrons in the core."], "caution": "Some of these results are doubtful; see the notes after them.", "values": {"host_band_gap_eV": 5.73, "stable_charges": null, "transition_levels": [{"charges": "+1/0", "above_valence_band_eV": null, "below_conduction_band_eV": null}, {"charges": "0/-1", "above_valence_band_eV": null, "below_conduction_band_eV": null}], "formation_energy_with_fermi_level_at_valence_band_top_eV": {"+1": null, "0": 1.33, "-1": 2.28}, "formation_energy_with_fermi_level_in_mid_gap_eV": -0.58, "growth_for_these_energies": {"favours_the_defect": "most", "chemical_potentials_from_elements_at_0_K_eV": {"Mg": -4.85, "Nd": -8.14}, "in_equilibrium_with": ["O₂ gas at 1000 K and 1 bar", "solid MgO from the Materials Project", "solid Ba₄MgSbO₈ (structure by analogy)", "solid Ba₃MgSb₂O₉ from the Materials Project"]}, "unpaired_electrons_outside_4f_shells": {"+1": null, "0": 1, "-1": 0}, "capture_of_a_carrier": {"charge_before": 0, "captures": "electron", "zero_phonon_line_eV": 4.77, "relaxation_energy_eV": 1.17, "mean_phonon_energy_meV": 49, "huang_rhys_factor": 23.8, "classical_barrier_to_nonradiative_capture_eV": 2.79, "emission_peak_if_radiative_eV": 3.61, "emission_width_at_300_K_eV": 0.65}}, "structure": {"cell": {"a": 6.087, "c": 14.798}, "sites": [["Ba", "6c", 0, 0, 0.251], ["Nd", "3a", 0, 0, 0], ["Sb", "3b", 0, 0, 0.5], ["O", "18f", 0.0273, 0.4727, 0.2443]], "relaxed_in": "r²SCAN", "starting_structure": "a calculated one from the Materials Project"}, "ground_state": {"method": "r²SCAN", "program": "our DFT code", "energy_above_hull_meV_per_atom": 0, "magnetic_order_without_4f_moments": "none"}, "notes_on_the_results": {"notes": ["Aligned by the mean electrostatic potential, HSE06's valence-band top lies 0.78 eV below r²SCAN's, and its conduction-band bottom 0.20 eV above r²SCAN's, whose gap is 4.75 eV with the supercell's settings. These values leave out spin–orbit coupling, which hardly changes the ground state's gap. The 4f electrons of Nd are held in the core, so any band edge, level or trapping that they would bring is left out. Unless it is said below, a deep level stays put while those edges move, so its depth changes by that edge's shift.", "The formation energies and levels are from single points in our DFT code with r²SCAN, at the same k-point, on the structures that VASP relaxed: the perfect cell's and the defect's at charges of +3, +2, +1, 0 and −1, and also as the trapped hole distorts it. The elements' energies are our DFT code's too, as the chemical potentials are. The structures, the spins, the orbitals that decide which states count and the relaxation that follows a capture are VASP's. So are r²SCAN's own gap and band edges above, and the energy by which the perfect crystal traps a carrier, which therefore compares only roughly with the energies here. Our DFT code holds the 4f electrons of Nd in the core too, with an f projector that was set by agreement with VASP.", "The level (+1/0) isn't settled, since if the localised hole comes out too deep, it comes out too near the valence band. At the level (0/−1) the hole is localised on a single O (one with 4 Ba, 1 Mg and 1 Sb neighbours). Its energy is taken from the orbital that it empties, in the distorted cell with that orbital filled, since r²SCAN would spread it out, and moves with the valence-band top from r²SCAN to HSE06.", "At a charge of −1, it has 6 O at 2.21 to 2.24 Å, where Nd had 6 O at 2.33 Å. At a charge of +1, it has 5 O at 2.02 to 2.22 Å, where Nd had 6 O at 2.33 Å (of which 1 O is now 2.85 Å away), and one O atom has moved 0.9 Å off its site, and two O have formed a bond of 1.54 Å. At a charge of 0 the defect has the localised hole. 69% of its orbital is on one O, with 16% on another O nearby. The first O's bond to Sb, of 2.03 Å, lengthens by 0.08 Å, its bond to Mg, of 2.22 Å, lengthens by 0.09 Å, and its 4 bonds to Ba, of 2.81 to 3.04 Å, lengthen by between 0.03 and 0.15 Å. Farther out, one O at 2.83 Å moves most, by 0.28 Å inwards.", "At a charge of 0 the defect can capture an electron from the conduction-band bottom, which frees 4.77 eV. The atoms then move, by 3.5 amu^½ Å in mass-weighted distance, and give 1.17 eV to phonons, so the emission peaks at 3.61 eV. Of that relaxation, 0.37 eV is the correction for the cell's size, mostly for the ions' polarisation beyond it. The motion and its forces are only those within the cell. By the forces that set off that motion, the phonons' mean energy is 49 meV, and so the Huang–Rhys factor is 24. That makes the band 0.56 eV wide at half its height in the cold, and 0.65 eV at 300 K. The two states' parabolas cross 2.8 eV up, which is the classical barrier to capture without light. Any error in HSE06's gap passes into these energies. Stiff modes rule the phonons' mean energy, so the Huang–Rhys factor is a lower bound. The electron is taken from its band's edge, though by this method it first traps itself in this crystal, by 0.76 eV, which would lower the zero-phonon line by as much. In our tests in GaN, this method's emission peaks were 0.15 to 0.9 eV too low.", "A state at a charge of +2 isn't counted, since this method can't put a further, loosely held hole on the same footing as the trapped first one.", "By this method a hole also traps itself in the perfect crystal, by 0.48 eV, so no more than the rest of its depth binds it to the defect.", "O₂ is taken as no richer than at 1000 K and 1 bar, and all else is at 0 K. With the Fermi level less than 3.44 eV below the conduction-band bottom its energy is below zero, so it would form until it had pushed the Fermi level back.", "With two or more holes, this defect may have a lower structure than the search found, since two O atoms can then bond, and not every pair was tried. So the values that this is likeliest to change aren't given, and the others are for the structures that were found."]}, "run_times": {"this_property": ["Our DFT code, r²SCAN single point (10 atoms, 4×4×4 k-mesh): 4 s on 4 vCPUs (AMD EPYC).", "Our DFT code, HSE06 single point with band energies (10 atoms, 3×3×3 k-mesh, bands at 1 k-point): 17 s on 16 vCPUs (Intel Xeon).", "Our DFT code, r²SCAN single point with band energies (10 atoms, 5×5×5 k-mesh, bands at 4 k-points): 8 s on 4 vCPUs (Intel Xeon).", "Our DFT code, r²SCAN DFPT Γ-point phonons, permittivity and Born charges with their ground state (10 atoms, 4×4×4 k-mesh, 4×4×4 k-mesh for the field's response in a reduced basis, 8×8×8 k-mesh for the sum of the electric susceptibility): 2.8 min on 16 vCPUs (AMD EPYC).", "pydefect, finite-size charge corrections, 23 runs: 2 to 4 s each on 4 vCPUs (AMD EPYC), summing to 60 s.", "Our DFT code, r²SCAN single point, 7 runs (60 atoms, 1 k-point): from 15 s (charged cell) to 42 s (spin-polarised) on 16 vCPUs (Intel Xeon), summing to 2.8 min.", "Our DFT code, r²SCAN single point with band energies (10 atoms, 5×5×5 k-mesh, bands at 16 k-points): 13 s on 16 vCPUs (Intel Xeon).", "Its runs, timed or not, include those on the perfect crystal, and any on an element, but not those behind its hull of competing phases."]}}